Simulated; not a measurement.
{"formula": "Sc2BiP", "space_group": "R-3m", "property": "electric field gradients and quadrupole couplings", "method": {"name": "r²SCAN", "program": "dft", "known_error": "In our tests on 74 crystals, 83 quadrupole couplings of various elements lay typically 10% from the measured ones, and within 25% four times in five, though small ones can be far off."}, "notes": ["The gradients are for atoms at rest. Vzz is the tensor's principal value of largest size. A coupling is the size of eQVzz/h, for the isotope's tabulated quadrupole moment Q (Stone, IAEA, INDC(NDS)-0833, 2021, and for Bi arXiv:2503.19488). The gradients are calculated with harder PAW data than usual, which can change the gradients at elements other than Bi by about a tenth.", "Spin–orbit coupling is left out, which can move the gradients at and beside Bi. In our tests it moved some heavy elements' by next to nothing, and Bi's in Bi₂Se₃ by over half."], "caution": "Some of these results are doubtful; see the notes after them.", "values": {"sites": {"Sc": {"Vzz_1e21_V_per_m2": -0.09, "asymmetry": 0.0, "isotope": "45Sc", "quadrupole_coupling_size_MHz": 0.473, "highest_NQR_line_MHz": 0.101}, "Bi": {"Vzz_1e21_V_per_m2": -16.2, "asymmetry": 0.0, "Vzz_axis": "along c", "isotope": "209Bi", "quadrupole_coupling_size_MHz": 165, "highest_NQR_line_MHz": 27.5}, "P": {"Vzz_1e21_V_per_m2": -0.47, "asymmetry": 0.0}}}, "structure": {"cell": {"a": 3.93, "c": 20.255}, "sites": [["Sc", "6c", 0, 0, 0.2375], ["Bi", "3a", 0, 0, 0], ["P", "3b", 0, 0, 0.5]], "relaxed_in": "r²SCAN", "starting_structure": "a calculated one from the Alexandria database"}, "ground_state": {"method": "r²SCAN", "program": "dft", "energy_above_hull_meV_per_atom": 46, "magnetic_order": "none"}, "notes_on_the_results": {"notes": ["By Löwdin's projections, Bi's p orbital along the axis of Vzz holds 1.37 electrons, and the two across it 1.28 each on average. These counts move charge from anions to cations, so they compare only between sites with like neighbours, and to about 0.03 electron. In our tests an imbalance of under 0.2 electron followed the gradient poorly.", "At Sc and P, a coarser mesh of k-points may change the gradient by up to a quarter, or by 0.04 × 10²¹ V/m² where it is small."]}, "run_times": {"this_property": ["r²SCAN single point with electric field gradients (4 atoms, 10,976 k-points, 800 eV cutoff): 19 s on 16 vCPUs (AMD EPYC).", "r²SCAN single point with electric field gradients (4 atoms, 4,624 k-points, 800 eV cutoff): 75 s on 4 vCPUs (Intel Xeon).", "r²SCAN single point (4 atoms, 2,704 k-points): 24 s on 4 vCPUs (AMD EPYC).", "Together these used 12 vCPU-minutes."]}}